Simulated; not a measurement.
{"formula": "Cr2TiS4", "space_group": "C2/m", "property": "plasma frequency and Fermi velocity", "method": {"name": "r²SCAN", "program": "The DFT code and BoltzTraP2 26.3.1", "known_error": "In our tests on 28 metals, its plasma frequencies missed the measured ones by 13% in the median and were mostly too high, most of all in the magnets Fe and FeSn, at 1.7 and 2.6 times the measured."}, "notes": ["BoltzTraP2 interpolated the bands from 3554 irreducible k-points. The sums over the Fermi surface are at 300 K, without spin–orbit coupling. The plasma frequency is Drude's, unscreened. All electrons are taken to have one mean free path λ, which isn't calculated. Correlations that make electrons heavier are left out.", "These are the figures of the magnetic order that is given, and can change much with that order.", "The remaining notes are on the crystal's structure and ground state.", "r²SCAN can give a metal moments that are too large, or that the real one lacks, and can choose the wrong order."], "caution": "Some of these results are doubtful; see the notes after them.", "values": {"plasma_frequency_eV": 0.86, "rms_fermi_velocity_1e5_m_per_s": 1.75, "resistivity_times_mean_free_path_1e-16_ohm_m2": 128, "lowest_plasma_frequency_eV": 0.57, "highest_plasma_frequency_eV": 1.18, "resistivity_times_mean_free_path_along_best_axis_1e-16_ohm_m2": 71.1, "resistivity_times_mean_free_path_along_worst_axis_1e-16_ohm_m2": 264, "spin_polarisation_of_current_percent": 7}, "structure": {"cell": {"a": 13.012, "b": 3.469, "c": 6.141, "beta": 117.68}, "sites": [["Cr", "4i", 0.2639, 0, 0.2781], ["Ti", "2a", 0, 0, 0], ["S", "4i", 0.1292, 0, 0.4477], ["S", "4i", 0.3649, 0, 0.0245]], "relaxed_in": "r²SCAN", "starting_structure": "a calculated one from the Materials Project"}, "ground_state": {"method": "r²SCAN", "program": "dft", "energy_above_hull_meV_per_atom": 10, "magnetic_order": "ferromagnetic", "kind_of_order_is_decided_in_this_method": false}, "notes_on_the_results": {"notes": ["The plasma frequency is 1.18 eV along b, 0.70 at 6° from the normal to the bc plane and 0.57 at 6° from c, with a root mean square of 0.86.", "The resistivity times λ is 71.1 × 10⁻¹⁶ Ω m² along b, 177 at 23° from the normal to the bc plane and 264 at 23° from c, with a harmonic mean of 128.", "The mean plasma frequency is 0.63 eV for the majority spin and 0.59 eV for the minority spin, which add in squares. In these sums the two spins have 0.09 and 0.07 states per eV and atom, with root-mean-square velocities of 1.73 and 1.76 × 10⁵ m/s. With one relaxation time, the current's spin polarisation is 7%, in favour of the majority spin.", "In this method it has few carriers, whose number rests on a slight overlap of the bands, so these figures are only rough.", "The remaining notes are on the crystal's structure and ground state.", "The magnetic order is undecided, since the lowest states are too close to rank with confidence.", "The gap depends on the order: in r²SCAN and on the same k-points, another state, with opposed spins and no net moment, has a gap of 0.24 eV.", "A non-collinear magnetic order, of which none was calculated, is likely to be lower.", "The ground state's bands, in r²SCAN, touch or overlap only slightly, and that functional can close a real gap."]}, "run_times": {"this_property": ["r²SCAN single point with band energies, 12 runs (7 atoms, 768 k-points, spin-polarised): from 15 s to 27 s (both of those: bands at 711 k-points) on 16 vCPUs (AMD EPYC), summing to 4.2 min.", "BoltzTraP2, band interpolation and Boltzmann transport, 3 runs (7 atoms, 5 bands): from 3 s (176 irreducible k-points) to 7 s (1,334 irreducible k-points) on 4 vCPUs (AMD EPYC), summing to 14 s.", "BoltzTraP2, band interpolation and Boltzmann transport (7 atoms, 5 bands, 3,554 irreducible k-points): 26 s on 32 vCPUs (AMD EPYC).", "Together these used 82 vCPU-minutes."]}}